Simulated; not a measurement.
{"material": "amorphous Hf₈₀Si₂₀ oxynitride with 48% N", "nominal_atomic_percent": {"Hf": 30.62, "N": 29.63, "O": 32.1, "Si": 7.65}, "how_its_cells_were_made": "The learned potential PET-MAD-S 1.6 cooled 6 melts of about 102 atoms (starting temperature 4300 to 4500 K) at 94 to 99 K/ps, with its pressure corrected to DFT's, to 45% of their starting temperature, and then to 300 K in a few ps. VASP, in r²SCAN+rVV10 without spin, then relaxed each glass's atoms and volume at 0 K. Springs kept the hot anions from pairing. So fast a quench leaves more disorder than a real glass has, and the composition may really crystallise or unmix.", "cell": "Number 3 of 6. One cell's values scatter about the glass's.", "atoms_in_the_cell": {"Hf": 31, "N": 30, "O": 31, "Si": 7}, "structure": {"method": "A learned potential's quench, last relaxed in r²SCAN+rVV10 by our DFT code.", "cubic_cell_side_angstrom": 10.657, "positions_angstrom": {"Hf": [[9.21, 3.3, 3.11], [6.66, 10.65, 2.18], [8.77, 7.93, 3.21], [4.12, 5.82, 3.17], [9.05, 0.42, 4.09], [7.96, 2.06, 7.09], [10.46, 7.18, 5.95], [7.92, 10.09, 9.88], [0.78, 10.34, 6.43], [0.52, 4.65, 8.14], [1.11, 5.3, 3.22], [2.91, 10.19, 8.7], [9.7, 5.67, 0.55], [8.45, 6.91, 8.33], [5.46, 8.08, 8.5], [3.21, 5.23, 6.36], [3.49, 10.28, 1.59], [3.54, 8.36, 5.68], [6.49, 2.78, 4.53], [6.39, 4.56, 8.21], [4.79, 0.44, 6.41], [1.21, 8.44, 3.17], [6.65, 4.76, 1.93], [7.42, 9.32, 5.9], [6.96, 5.81, 5.46], [8.05, 3.04, 10.26], [5.1, 1.87, 10.02], [1.79, 3.33, 0.71], [2.42, 6.89, 0.37], [10.62, 1.55, 9.33], [10.3, 0.08, 1.31]], "N": [[4.28, 7.6, 10.23], [8.13, 5.07, 9.52], [2.69, 5.3, 1.74], [7.01, 3.9, 6.39], [0.06, 3.6, 9.93], [2.41, 2.53, 2.75], [8.28, 7.44, 5.27], [10.15, 9.5, 3.02], [3.72, 7.27, 7.46], [5.38, 9.13, 5.83], [6.68, 2.54, 8.75], [3.3, 3.1, 10.04], [1.74, 8.44, 9.14], [5.17, 9.23, 1.79], [10.43, 1.53, 2.82], [1.22, 0.53, 8.21], [2.08, 3.64, 7.25], [5.08, 3.82, 3.13], [6.79, 0.94, 5.96], [7.6, 1.74, 3.09], [10.62, 6.88, 3.87], [1.77, 5.82, 9.42], [7.57, 9.63, 3.79], [6.58, 6.49, 7.54], [10.17, 8.48, 7.52], [7.58, 4.55, 3.83], [5.58, 6.48, 1.83], [1.48, 6.28, 6.82], [0.94, 1.42, 5.21], [2.94, 10.1, 6.55]], "O": [[3.12, 7.6, 3.73], [4.05, 1.72, 8.01], [0.07, 4.24, 1.92], [4.96, 6.01, 5.16], [0.08, 4.0, 4.61], [8.77, 0.93, 8.57], [5.02, 10.09, 8.35], [9.1, 1.37, 0.28], [6.16, 3.31, 0.49], [8.39, 6.53, 1.76], [2.66, 4.93, 4.49], [9.04, 2.36, 5.13], [9.32, 10.42, 5.94], [4.4, 4.34, 7.88], [3.67, 0.33, 10.43], [2.1, 10.58, 3.22], [9.58, 5.71, 7.18], [10.14, 2.86, 7.24], [4.48, 1.87, 4.72], [6.73, 8.24, 10.33], [8.31, 9.78, 1.23], [7.53, 8.94, 8.11], [8.48, 4.0, 1.32], [9.81, 7.35, 9.88], [2.08, 8.85, 1.3], [0.56, 6.79, 1.43], [10.14, 9.87, 9.98], [1.23, 8.69, 5.27], [6.51, 0.55, 0.09], [4.73, 1.23, 2.22], [1.11, 1.26, 0.41]], "Si": [[2.2, 7.03, 8.24], [4.06, 2.44, 3.18], [1.36, 1.4, 3.52], [5.48, 7.86, 0.79], [0.04, 8.58, 9.11], [10.61, 2.73, 5.66], [3.28, 3.16, 8.34]]}}, "density": {"method": "The volume that VASP's r²SCAN+rVV10 gave after the learned potential's quench.", "known_error": "It was 4% from the measured density (root mean square) in 45 oxide glasses and dense films.", "g_per_cm3": 9.12}, "thermal_conductivity": {"method": "Calculated by the harmonic theory of Allen and Feldman, in r²SCAN+rVV10 without spin, by our plane-wave PAW DFT code. That relaxed the cell's atoms again at its volume, to 0.003 eV/Å, and found its force constants by perturbation theory, at 500 eV and Γ. They were interpolated to 4×4×4 wavevectors, with the long-ranged forces of the Born charges. A mode's diffusivity sums its couplings to the others by the heat flux, and we gave that sum's delta function a Gaussian's standard deviation of 1.3 meV, which is four spacings of the lower half of the modes. The modes have Bose–Einstein statistics, and the structure is frozen at every temperature. Anharmonicity, the long free paths of sound waves, any electrons' heat and a film's interfaces are left out.", "known_error": "It usually reads low, and it failed its check on films. For about 55 bulk oxide glasses at room temperature, it gave a median 0.8 of the measured value, and 0.65 to 1.1 for eight in ten. About a quarter of those were measured as diffusivities, which we multiplied by our own heat capacities. For 19 oxide and nitride films the median was 0.8 too, but that range was 0.5 to 1.6, and it predicted the changes between one laboratory's films no better than assuming none. In–Zn and In–Ga–Zn oxides read 0.45 to 0.75, and no oxide of Hf or Zr could be checked. Other temperatures are nearly unchecked, and the cold values can be much lower still, as Si₃N₄'s was at 100 K.", "cautions": ["Some of these results are doubtful; see the notes after them."], "at_300_k_w_per_m_k": 0.76, "along_x_y_and_z_at_300_k_w_per_m_k": [0.779, 0.705, 0.794], "by_temperature_w_per_m_k": {"100 K": 0.369, "150 K": 0.503, "200 K": 0.612, "250 K": 0.696, "300 K": 0.76, "400 K": 0.842, "500 K": 0.889, "600 K": 0.918}, "notes_on_the_results": {"cautions": ["In this cell, some interpolated modes away from Γ are imaginary, and are left out."]}}, "dielectric_response": {"method": "Perturbation theory in r²SCAN+rVV10 by our DFT code, on a shifted 2×2×2 mesh, with the ions' part from the harmonic modes at Γ. One soft mode can dominate that part in a cell.", "known_error": "These weren't themselves checked against measurements. In 356 oxide cells both constants were a median 2% above those of a method in VASP, whose static constant erred by about 25% against measured oxides. That one was 1.6 to 1.8 times too high for five of nine films with much La or Zr, and only 0.4 to 0.6 of the four highest measured constants, those of Nb₂O₅, SrTa₂O₆, LaLuO₃ and a bismuth borate.", "electronic_dielectric_constant": 5.63, "static_dielectric_constant": 22.7, "mean_born_charges_e": {"Hf": 4.89, "N": -3.15, "O": -2.62, "Si": 3.47}}, "run_times": ["r²SCAN+rVV10 relaxation, perturbation theory with a field and Allen–Feldman sums in our DFT code (99 atoms): 807 s on 16 vCPUs (AMD EPYC)."]}